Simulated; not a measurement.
{"formula": "CaNb2F12", "space_group": "C2", "property": "refractive index and optical absorption", "method": {"name": "r²SCAN+rVV10 by independent particles, moved to HSE06's gap, without excitons, local fields, phonons or spin–orbit coupling", "program": "dft", "known_error": "In our tests on 54 crystals with direct gaps over 1.2 eV, it missed the refractive index measured below the gap by 3% on average, while Abbe numbers were about a quarter too high, and absorption near the edge was often only half the measured."}, "notes": ["Local fields would lower the index and the absorption most for light polarised perpendicular to its layers. In our tests on four layered semiconductors, that index less the one within the layers was 0.2 to 0.6 too high, so a large birefringence may be half the real one, and a small one many times too small or of the wrong sign.", "The onsets share the error of HSE06's gap. We have no test on such crystals, and in our tests on other compounds of early transition metals HSE06 was usually wider than the measured gap, mostly an edge of absorption, by 0.4 to 1.0 eV.", "Coordinates of k are in the reciprocal axes of the conventional cell.", "The remaining notes are on the crystal's structure and ground state.", "The gap of a halide in r²SCAN+rVV10 is typically 25 to 35% too narrow, by our tests."], "values": {"refractive_index_at_long_wavelengths": 1.56, "electronic_permittivity": 2.42, "refractive_index_at_589_nm": 1.57, "refractive_index_at_589_nm_by_polarisation": {"nearly perpendicular to the ab plane": 1.56, "at 5° from a": 1.58, "along b": 1.58}, "birefringence_at_long_wavelengths": 0.02, "birefringence_at_589_nm": 0.022, "abbe_number": 57, "onset_of_direct_absorption_at_1_per_μm_eV": 7.72, "onset_above_band_gap_eV": 0.05, "onset_of_direct_absorption_at_10_per_μm_eV": 7.85, "direct_absorption_at_589_nm_per_μm": 0, "efficiency_of_an_ideal_solar_cell_0.5_μm_thick_by_direct_absorption_percent": 0.0}, "structure": {"cell": {"a": 5.071, "b": 8.723, "c": 9.766, "beta": 100.72}, "sites": [["Ca", "2a", 0, 0, 0], ["Nb", "4c", 0.0998, 0.6659, 0.2802], ["F", "4c", 0.0938, 0.8156, 0.8551], ["F", "4c", 0.1008, 0.5186, 0.8548], ["F", "4c", 0.153, 0.1639, 0.8545], ["F", "4c", 0.1852, 0.6653, 0.6256], ["F", "4c", 0.2081, 0.0067, 0.6257], ["F", "4c", 0.2106, 0.3259, 0.6254]], "relaxed_in": "r²SCAN+rVV10", "starting_structure": "a guess, made by putting other elements into another crystal's structure, and relaxing or resizing it with learned potentials"}, "ground_state": {"method": "r²SCAN+rVV10", "program": "dft", "energy_above_hull_meV_per_atom": 6, "magnetic_order": "none"}, "notes_on_the_results": {"notes": ["Every transition is moved up by 1.49 eV, which makes the least direct gap 7.70 eV, as in HSE06. The band gap in HSE06 is 7.66 eV, and without phonons nothing is absorbed between the two.", "The transition across r²SCAN+rVV10's least direct gap, at a point near k = (0.25, 1, −0.46), is forbidden or nearly so: its Kane energy 2|p|²/m is under 0.01 eV. The first transition at that point whose mean Kane energy is 1 eV or more lies 0.61 eV higher.", "The polarisations' onsets lie close together: their spread, from where one reaches 1 per μm to where all do, is 0.04 eV.", "Up to 15 eV, the mean ε₂, smoothed, has peaks of 8.2 at 8.4 eV, 0.48 at 10.1 eV and 5.3 at 12.5 eV.", "The remaining notes are on the crystal's structure and ground state.", "The crystal's relaxation began in space group P1 with 15 atoms in the primitive cell, and ended within 0.03 Å of the higher symmetry of space group C2."]}, "run_times": {"this_property": ["HSE06 single point with band energies (15 atoms, 32 k-points, bands at 9 k-points): 24 s on 16 vCPUs (AMD EPYC).", "r²SCAN+rVV10 single point with independent-particle optics, 2 runs (15 atoms, 96 k-points): 16 s (1 k-point for the optics, 47 empty bands) and 1.9 min (64 empty bands) on 16 vCPUs (AMD EPYC).", "Together these used 41 vCPU-minutes."]}}